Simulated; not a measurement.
{"formula": "La2Zn", "space_group": "I4/mmm", "property": "orbital make-up of the electronic states", "method": {"name": "r²SCAN, with Löwdin's projections of the states", "program": "our DFT code", "known_error": "In our tests on 61 crystals, our DFT code and VASP agreed within 0.05 eV on a centre and 1 point on a share nine times in ten, but another choice of orbitals often changes a share by 10 to 60% of itself, and typically moves a centre by 0.1 eV, or by 0.3 for an early metal's d and 0.7 for a metal's p."}, "notes": ["Our DFT code projects the states on free atoms' orbitals, made orthogonal by Löwdin's method, and our own script averages over energy, so counts and shares are approximate.", "A shell's centre is the mean energy of the middle 80% of its filled states, over all its element's atoms, and its marks are the means around their 10% and 90% points. Its count includes its share of the bonds, so a formally empty shell has one too.", "In our tests against measurement (in arXiv:1505.05245 and arXiv:2007.11150), r²SCAN put the d states of Zn and Cd 1.6 to 3.2 eV too high.", "Energies are from the Fermi level, and states are counted down to −12 eV, or −17 for La 5d and Zn 3d. A shell may have gaps between its marks, so its centre is a mean and needn't be a level. Weight in a distant band can pull a mark far out, and the centre too.", "Densities of states are of both spins, and are converged to about 5%, except beside narrow peaks and in dips. Those at the Fermi level are averaged over about 0.1 eV, so beside a steep edge they take in its tail.", "The rest of the states lies in shells that aren't named, such as most elements' outer s, or in no orbital, as between the atoms. Most metals' empty p shells aren't projected on, so their neighbours' counts and shares take in part of that weight.", "The d shell of La is wide enough to take in part of the neighbours' states, so its weight in the filled states and at the Fermi level can be too high.", "The f shell of La is empty in the free atom, so its count is mixed in from other states, and its weight in the filled states and at the Fermi level depends much on the projection.", "The remaining notes are on the crystal's structure and ground state.", "r²SCAN can give a metal moments that are too large, or that the real one lacks, and can choose the wrong order."], "caution": "The crystal's structure or ground state is in some doubt; see the notes after the results.", "values": {"filled_shells": {"La 5d": {"electrons_per_atom": 2.5, "centre_eV": -1.19, "lower_mark_eV": -3.6, "upper_mark_eV": -0.2}, "La 4f": {"electrons_per_atom": 0.1, "centre_eV": -0.74, "lower_mark_eV": -2.8, "upper_mark_eV": -0.1}, "Zn 3d": {"electrons_per_atom": 9.9, "centre_eV": -7.15, "lower_mark_eV": -7.2, "upper_mark_eV": -7.1}}, "states_at_the_fermi_level_per_eV_per_atom": 0.7, "mean_states_per_eV_per_atom_in_ranges_from_the_fermi_level": {"−1.5 to 0 eV": 1.01, "−0.3 to 0 eV": 0.92, "0 to 0.3 eV": 0.69, "0 to 1.5 eV": 1.3}, "shares_at_the_fermi_level_percent": {"La 5d": 72, "La 4f": 8, "Zn 3d": 1, "the rest": 19}, "states_at_the_fermi_level_per_eV_per_atom_of_its_element": {"La 5d": 0.76, "La 4f": 0.089, "Zn 3d": 0.012}}, "structure": {"cell": {"a": 3.835, "c": 12.378}, "sites": [["La", "4e", 0, 0, 0.3584], ["Zn", "2a", 0, 0, 0]], "relaxed_in": "r²SCAN", "starting_structure": "a calculated one from the Alexandria database"}, "ground_state": {"method": "r²SCAN", "program": "our DFT code", "energy_above_hull_meV_per_atom": 0, "magnetic_order": "ferromagnetic", "kind_of_order_is_decided_in_this_method": false}, "notes_on_the_results": {"notes": ["Within 1.5 eV of the Fermi level the density of states, per eV and atom and averaged over about 0.1 eV, is highest (2.18) at the upper end of that range. Within 1.5 eV of the Fermi level it is lowest (0.65) at +0.10 eV.", "The remaining notes are on the crystal's structure and ground state.", "Learned potentials relaxed some other structures of this formula and put them higher, and DFT didn't calculate them, so one may still be lower."]}, "run_times": {"this_property": ["Our DFT code, r²SCAN single point with density of states (3 atoms, 10×10×10 k-mesh, 18×18×18 k-mesh for the density of states, spin-polarised): 22 s on 16 vCPUs (AMD EPYC)."]}}